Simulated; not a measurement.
{"material": "amorphous W₆₄Mo₃₆", "family": "amorphous metals", "design": {"base": "W", "second": "Mo", "second_percent": 36, "third": null, "third_percent": 0, "fourth": null, "fourth_percent": 0}, "nominal_atomic_percent": {"Mo": 36.0, "W": 64.0}, "method": "The learned potential PET-MAD-S 1.6 cooled 6 melts of about 100 atoms (starting temperature 2800 to 3300 K) at 73 to 240 K/ps, with its pressure corrected to DFT's, to 45% of their starting temperature, and then to 300 K in a few ps. r²SCAN then relaxed each glass's atoms and volume at 0 K. So fast a quench leaves more disorder than a real glass has, and the composition may really crystallise or unmix. VASP then calculated the cells in r²SCAN at one k-point, without spin. A cell counts as relaxed if no force is over 0.15 eV/Å. For the moduli, our DFT code relaxed the atoms of each cell further, to a tolerance of 0.01 eV/Å, in r²SCAN at one k-point, at VASP's volume and with spin treated as in VASP. In the cells that gave moduli, no atom moved by more than 0.04 Å. Our DFT code then relaxed the atoms again under each of six strains, at ±1%. A cell gives no moduli if an atom then moves by over 0.15 Å. The cells that stay elastic may be stiffer than the others. One k-point is coarse for a metal, so a finer mesh could move the moduli either way. The moduli are Voigt's averages, an upper bound. Neighbours are counted within the mean of their solid-angle shells, and their means are over the atoms. The mean bond length averages each kind of bond's median. The formation energy is from the elements' crystals and molecules, whose runs had their own cutoff and k-meshes, with no correction.", "check_against_measurements": {"summary": "Against measurements on amorphous metals, this method's mean error, and its root-mean-square error in a change, were: density 3% high and 9% (31 cases); Young's modulus 9% low and 17% (58 cases, and 2 with no value). Over amorphous materials of all sorts, they were 1% high and 2% for 50 bond lengths, and 1% high and 13% for 53 coordination numbers. No formation energy or thermal conductivity was compared. Magnetisations were compared almost only for alloys rich in Fe, Co and Ni. The spins start parallel, so a dilute alloy can keep a moment here and really be no ferromagnet, as Co₄₅Y₅₅ did, with 0.12 T. Moduli for which DFT relaxed the atoms under strain, as here, weren't compared with measurements. In those that were, a learned potential proposed how the atoms shift, which relaxes them less fully, and so gives stiffer values. So this record's method is probably further below measured moduli, on average, than that comparison shows.", "properties": {"density": {"bar": "missed, with an error in a change of 9%, against a bar of 5.5% and 80% for predicting no change", "least_change_taken_as_resolved": "10%"}, "Young's modulus": {"bar": "unchecked", "least_change_taken_as_resolved": "22%"}}}, "caution": "Some of these results are doubtful; see the notes after them.", "density_g_per_cm3": {"mean": 15.448, "standard_error": 0.011, "cells": 5}, "youngs_modulus_gpa": {"mean": 171.078, "standard_error": 3.418, "cells": 4}, "mean_coordination": {"mean": 12.908, "standard_error": 0.015, "cells": 5}, "mean_bond_length_angstrom": {"mean": 2.889, "standard_error": 0.003, "cells": 5}, "formation_energy_ev_per_atom": {"mean": 0.407, "standard_error": 0.005, "cells": 5}, "reuss_lower_bound_on_youngs_modulus_gpa": 162.112, "neighbours": {"Mo": {"Mo": {"number": 4.456, "median_distance_angstrom": 2.88}, "W": {"number": 8.461, "median_distance_angstrom": 2.892}}, "W": {"Mo": {"number": 4.759, "median_distance_angstrom": 2.892}, "W": {"number": 8.144, "median_distance_angstrom": 2.889}}}, "notes_on_the_results": {"remarks": ["5 of the 6 melts showed Bragg peaks at first, and ended amorphous only when cooled again, faster.", "1 of the 6 melts ended with crystallites or stacked layers, and is left out.", "Cell 5 gave no elastic constants. An atom moved by over 0.15 Å under a strain of 1%, which doesn't count as elastic."]}, "run_times": ["tight r²SCAN relaxation in our DFT code, 5 runs (100 atoms): 44 to 97 s each on 16 vCPUs (AMD EPYC, Intel Xeon).", "r²SCAN relaxations in our DFT code at a strain of each sign, 28 runs (100 atoms): 62 to 164 s each on 16 vCPUs (AMD EPYC, Intel Xeon)."]}